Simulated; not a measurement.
{"formula": "Ti3Fe5P4", "space_group": "Pm", "property": "electric field gradients and quadrupole couplings", "method": {"name": "r²SCAN", "program": "dft", "known_error": "In our tests on 74 crystals, none a known magnet or with a U, 83 quadrupole couplings lay typically 10% from the measured ones, but small ones can be far off, and in four salts with nearly degenerate d orbitals Fe's Mössbauer splittings were mostly 1.6 to 3 times too large."}, "notes": ["The gradients are for atoms at rest. Vzz is the tensor's principal value of largest size. A coupling is the size of eQVzz/h, for the isotope's tabulated quadrupole moment Q (Stone, IAEA, INDC(NDS)-0833, 2021). A site's number counts its element's sites in the structure's order.", "The gradients are those of the magnetic state, whose order, uneven filling of the orbitals or slight distortion can give a site a gradient or an asymmetry that the structure's symmetry forbids. Where it makes a site's atoms differ, the largest is given. An NQR line leaves out the hyperfine field of that order, which would split it.", "The remaining notes are on the crystal's structure and ground state.", "r²SCAN puts the magnetic metals Cr, Fe and Co too low in energy beside many of their compounds, so one that has been made can seem unstable, most of all where that element is among its competing phases.", "In square sheets of Fe in tetrahedra, r²SCAN gives moments that are too large, and often a gap. Real crystals with such sheets are mostly metals, with smaller moments or, as in FeSe and LiFeAs, no magnetic order.", "r²SCAN can give a metal moments that are too large, or that the real one lacks, and can choose the wrong order."], "caution": "Some of these results are doubtful; see the notes after them.", "values": {"sites": {"Ti1": {"Vzz_1e21_V_per_m2": 1.08, "asymmetry": 0.02, "Vzz_axis": "along b", "isotope": "49Ti", "quadrupole_coupling_size_MHz": 6.46, "highest_NQR_line_MHz": 1.38}, "Ti2": {"Vzz_1e21_V_per_m2": -1.64, "asymmetry": 0.42, "Vzz_axis": "at 86° to its shortest bond (to P)", "isotope": "49Ti", "quadrupole_coupling_size_MHz": 9.77, "highest_NQR_line_MHz": 2.06}, "Ti3": {"Vzz_1e21_V_per_m2": 2.33, "asymmetry": 1.0, "isotope": "49Ti", "quadrupole_coupling_size_MHz": 13.9, "highest_NQR_line_MHz": 2.66}, "Fe1": {"Vzz_1e21_V_per_m2": 2.79, "asymmetry": 0.69}, "Fe2": {"Vzz_1e21_V_per_m2": -3.61, "asymmetry": 0.58}, "Fe3": {"Vzz_1e21_V_per_m2": -3.47, "asymmetry": 0.03}, "Fe4": {"Vzz_1e21_V_per_m2": -0.72, "asymmetry": 0.74}, "Fe5": {"Vzz_1e21_V_per_m2": 3.96, "asymmetry": 0.13}, "P1": {"Vzz_1e21_V_per_m2": -1.31, "asymmetry": 0.63}, "P2": {"Vzz_1e21_V_per_m2": 2.46, "asymmetry": 0.25}, "P3": {"Vzz_1e21_V_per_m2": -2.55, "asymmetry": 0.97}, "P4": {"Vzz_1e21_V_per_m2": 0.79, "asymmetry": 0.79}}}, "structure": {"cell": {"a": 6, "b": 3.522, "c": 6.914, "beta": 91.83}, "sites": [["Ti", "1a", 0, 0, 0], ["Ti", "1a", 0.4959, 0, 0.8483], ["Ti", "1b", 0.5548, 0.5, 0.4867], ["Fe", "1a", 0.3829, 0, 0.2266], ["Fe", "1a", 0.8883, 0, 0.6058], ["Fe", "1b", 0.0582, 0.5, 0.3303], ["Fe", "1b", 0.1662, 0.5, 0.7283], ["Fe", "1b", 0.673, 0.5, 0.1131], ["P", "1a", 0.2595, 0, 0.5266], ["P", "1a", 0.7559, 0, 0.2911], ["P", "1b", 0.3026, 0.5, 0.0515], ["P", "1b", 0.788, 0.5, 0.8071]], "relaxed_in": "r²SCAN", "starting_structure": "a calculated one from the Materials Project"}, "ground_state": {"method": "r²SCAN", "program": "dft", "energy_above_hull_meV_per_atom": 27, "magnetic_order": "antiferromagnetic"}, "notes_on_the_results": {"notes": ["At Fe1, Fe2, Fe3, Fe4, Fe5, P1, P2, P3 and P4, a coarser mesh of k-points may change the gradient by up to a quarter, or by 0.04 × 10²¹ V/m² where it is small.", "Where the asymmetry is near 1, Vzz's sign and axis say little.", "The remaining notes are on the crystal's structure and ground state.", "Against the structure on which the magnetic orders were first compared, the lowest one's relaxation shifts atoms by up to 0.04 Å."]}, "run_times": {"this_property": ["r²SCAN single point with electric field gradients, 2 runs (24 atoms, spin-polarised): 4.6 min (294 k-points) and 9.6 min (648 k-points) on 16 vCPUs (AMD EPYC)."]}}